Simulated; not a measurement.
{"formula": "K2NpO2Cl4", "space_group": "C2/m", "property": "magnetic ground state among collinear orders", "method": {"name": "r²SCAN+U (U = 1 eV on Np)", "program": "dft", "known_error": "Our tests don't give its error for the magnetic order of a compound of Np or Pu, and it can choose the wrong order, or give one to a crystal that really has none."}, "notes": ["The moments are spins alone, and a site's is that within a sphere whose radius is about 0.4 of its atom's shortest bond.", "The values with spin–orbit coupling rest on a further run, with no atom moved and the spins started along c. All the others leave it out. A small change in an actinide's spin doesn't show that the coupling matters little.", "The moments on neptunium are the spins alone, without the orbital moment, which opposes the spin and is usually as large or larger. The real moments on neptunium, and their order, may be quite different, or they may vanish.", "With spin–orbit coupling a gap in r²SCAN+U is usually too narrow, so it needn't be nearer the real one than the gap without."], "caution": "Some of these results are doubtful; see the notes after them.", "values": {"magnetic_order": "ferromagnetic", "kind_of_order_is_decided_in_this_method": false, "net_moment_μB_per_formula_unit": 1.0, "magnetisation_T": 0.052, "site_moments_μB": {"Np": 0.81, "O": -0.04}, "with_spin_orbit": {"sizes_of_spin_moments_μB": {"Np": 0.74}, "net_spin_moment_μB_per_formula_unit": 0.92}, "without_it_on_the_same_k_points": {"sizes_of_spin_moments_μB": {"Np": 0.81}, "net_spin_moment_μB_per_formula_unit": 1.0}, "list_of_orders": [{"order": "spins opposed in none of the Np–Np pairs at 5.40 Å and half at 6.75 Å", "energy_meV_per_magnetic_atom": -0.2}, {"order": "spins opposed in all of the Np–Np pairs at 5.40 Å and half at 6.75 Å", "energy_meV_per_magnetic_atom": -0.2}, {"order": "spins opposed in none of the Np–Np pairs at 5.40 Å and all at 6.75 Å", "energy_meV_per_magnetic_atom": -0.1}, {"order": "spins opposed in all of the Np–Np pairs at 5.40 Å and all at 6.75 Å", "energy_meV_per_magnetic_atom": -0.1}, {"order": "parallel spins", "energy_meV_per_magnetic_atom": 0}]}, "structure": {"cell": {"a": 11.25, "b": 7.463, "c": 5.4, "beta": 82.92}, "sites": [["K", "4i", 0.3373, 0, 0.3033], ["Np", "2a", 0, 0, 0], ["O", "4i", 0.1177, 0, 0.7554], ["Cl", "8j", 0.111, 0.261, 0.2189]], "relaxed_in": "r²SCAN+U (U = 1 eV on Np)", "starting_structure": "a calculated one, made by putting other elements into a structure from the Materials Project or the Crystallography Open Database and relaxing it with the learned potential PET-OMat"}, "ground_state": {"method": "r²SCAN+U", "program": "dft", "energy_above_hull_meV_per_atom": 0}, "notes_on_the_results": {"notes": ["By their coarse meshes of k-points, the list's energies can be several meV off.", "The lowest orders that were compared lie within 1 meV per magnetic atom of each other, so in this method the crystal would order only below about 10 K, if at all, unless other pairs of spins couple more strongly.", "The magnetic order is undecided, since the lowest states are too close to rank with confidence. One of them has opposed spins and no net moment, and the values are for another.", "No state is clearly lower than this one, of those found from 11 collinear starts. The list's distances and energies, per Np, are from rougher runs with fewer k-points, on the structure relaxed from parallel spins. With the full k-points, and relaxed only where that promised a gain, the best other state lies 0.2 meV per Np lower. That is so slight that parallel spins are shown by convention. The gap depends on the order: in r²SCAN+U and on the same k-points, another state, with opposed spins and no net moment, has a gap that is 0.07 eV wider. The list leaves out further states, from 0.0 up.", "The electrons with a U may settle in several states, and this is the lowest that a search found in this cell."]}}